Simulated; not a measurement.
{"formula": "Ca5Ge5Si2", "space_group": "C2/m", "property": "plasma frequency and Fermi velocity", "method": {"name": "r²SCAN", "program": "The DFT code and BoltzTraP2 26.3.1", "known_error": "In our tests on 28 metals, its plasma frequencies missed the measured ones by 13% in the median and were mostly too high, most of all in the magnets Fe and FeSn, at 1.7 and 2.6 times the measured."}, "notes": ["BoltzTraP2 interpolated the bands from 4446 irreducible k-points. The sums over the Fermi surface are at 300 K, without spin–orbit coupling. The plasma frequency is Drude's, unscreened. All electrons are taken to have one mean free path λ, which isn't calculated. Correlations that make electrons heavier are left out."], "values": {"plasma_frequency_eV": 2.93, "rms_fermi_velocity_1e5_m_per_s": 4.48, "resistivity_times_mean_free_path_1e-16_ohm_m2": 27.7, "lowest_plasma_frequency_eV": 1.89, "highest_plasma_frequency_eV": 3.35, "resistivity_times_mean_free_path_along_best_axis_1e-16_ohm_m2": 21.1, "resistivity_times_mean_free_path_along_worst_axis_1e-16_ohm_m2": 52.7}, "structure": {"cell": {"a": 14.821, "b": 4.278, "c": 11.541, "beta": 130.28}, "sites": [["Ca", "2a", 0, 0, 0], ["Ca", "4i", 0.1099, 0, 0.4272], ["Ca", "4i", 0.2027, 0, 0.8325], ["Ge", "2d", 0, 0.5, 0.5], ["Ge", "4i", 0.2506, 0, 0.3132], ["Ge", "4i", 0.446, 0, 0.1769], ["Si", "4i", 0.3633, 0, 0.747]], "relaxed_in": "r²SCAN", "starting_structure": "a calculated one from the Alexandria database"}, "ground_state": {"method": "r²SCAN", "program": "dft", "energy_above_hull_meV_per_atom": 113, "magnetic_order": "none"}, "notes_on_the_results": {"notes": ["The plasma frequency is 3.35 eV at 13° from c, 3.33 along b and 1.89 at 13° from the normal to the bc plane, with a root mean square of 2.93. On their own k-mesh, these sums have 0.38 states per eV and atom at the Fermi level.", "The resistivity times λ is 21.1 × 10⁻¹⁶ Ω m² along b, 23.9 at 17° from c and 52.7 at 17° from the normal to the bc plane, with a harmonic mean of 27.7."]}, "run_times": {"this_property": ["r²SCAN single point with band energies, 10 runs (12 atoms, 180 k-points): from 8 s (bands at 88 k-points) to 93 s (bands at 2,223 k-points) on 16 vCPUs, summing to 6.2 min.", "BoltzTraP2, band interpolation and Boltzmann transport, 4 runs (12 atoms, 7 bands): from 2 s (88 irreducible k-points) to 11 s (1,574 irreducible k-points) on 4 vCPUs (AMD EPYC), summing to 20 s.", "BoltzTraP2, band interpolation and Boltzmann transport (12 atoms, 7 bands, 4,446 irreducible k-points): 44 s on 32 vCPUs (Intel Xeon).", "Together these used 2.1 vCPU-hours."]}}